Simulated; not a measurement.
{"formula": "Ba2SnOF6", "space_group": "Cc", "property": "Mössbauer parameters", "of": {"nucleus": "119Sn"}, "method": {"name": "r²SCAN", "program": "dft", "known_error": "In our tests its isomer shifts missed 27 measured ones by 0.12 mm/s on average, and its splittings were typically a quarter off, and too large for tin(II)."}, "notes": ["The parameters are for atoms at rest. Velocities are for the γ ray of 23.87 keV. The splitting has the sign of eQVzz, for the excited level's tabulated quadrupole moment Q of −132 mb (Stone, IAEA, INDC(NDS)-0833, 2021).", "The isomer shift is against CaSnO₃ or SnO₂, from the density at the nucleus by a straight line that is fitted to the measured shifts of 27 sites. How well it ranks similar crystals hasn't been tested.", "Spin–orbit coupling is left out, which can move the gradients at and beside Sn. In our tests it moved some heavy elements' by next to nothing, and Bi's in Bi₂Se₃ by over half.", "The remaining notes are on the crystal's structure and ground state.", "The gap of a halide in r²SCAN is typically 25 to 35% too narrow, by our tests."], "values": {"sites": {"Sn": {"isomer_shift_mm_per_s": -0.02, "quadrupole_splitting_mm_per_s": 1.76, "Vzz_1e21_V_per_m2": -21.1, "asymmetry": 0.12, "Vzz_axis": "towards a neighbouring O"}}}, "structure": {"cell": {"a": 11.584, "b": 9.526, "c": 7.206, "beta": 126.39}, "sites": [["Ba", "4a", 0, 0.1172, 0], ["Ba", "4a", 0.2077, 0.3252, 0.6569], ["Sn", "4a", 0.3835, 0.0018, 0.5587], ["O", "4a", 0.3818, 0.0805, 0.8071], ["F", "4a", 0.0113, 0.1416, 0.379], ["F", "4a", 0.0715, 0.4003, 0.1879], ["F", "4a", 0.1883, 0.0905, 0.8976], ["F", "4a", 0.2838, 0.1834, 0.3826], ["F", "4a", 0.3218, 0.4603, 0.0492], ["F", "4a", 0.4918, 0.1723, 0.2355]], "relaxed_in": "r²SCAN", "starting_structure": "a guess, made by putting other elements into another crystal's structure, and relaxing or resizing it with learned potentials"}, "ground_state": {"method": "r²SCAN", "program": "dft", "energy_above_hull_meV_per_atom": 4, "magnetic_order": "none"}, "notes_on_the_results": {"notes": ["By Löwdin's projections, Sn's valence shell holds 0.75 s and 1.33 p electrons, of which the p orbital along the axis of Vzz holds 0.49 electrons, and the two across it 0.42 each on average. These counts move charge from anions to cations, so they compare only between sites with like neighbours, and to about 0.03 electron. In our tests an imbalance of under 0.2 electron followed the gradient poorly. In a few test crystals an s electron was worth about +3.6 mm/s of shift, and a p electron −0.4."]}, "run_times": {"this_property": ["r²SCAN single point with electric field gradients (20 atoms, 120 k-points): 12 s on 16 vCPUs (AMD EPYC).", "r²SCAN single point (20 atoms, 120 k-points): 18 s on 16 vCPUs (AMD EPYC).", "Together these used 8.0 vCPU-minutes."]}}